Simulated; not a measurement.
{"formula": "LaGa", "space_group": "Pm-3m", "property": "Bader charges", "method": {"name": "r²SCAN, with Bader's analysis of the density", "program": "our DFT code", "known_error": "In our tests on over 100 crystals, our DFT code's and VASP's mean charges of an element differed by 0.01 e in the median, and by about 0.3 e at most, in perchlorates, where our DFT code's match a calculation with all the electrons."}, "notes": ["A Bader charge is not an oxidation state: in a salt it's usually smaller, and in an alloy it also counts how the atoms share the space.", "Our own script averages the atoms' charges, and gives any maximum of the density on a bond between two like atoms of a non-metal or metalloid to those atoms.", "Electrons between the atoms, as in an electride, count as an atom's unless the density has a maximum there."], "structure": {"cell": {"a": 3.773}, "sites": [["La", "1a", 0, 0, 0], ["Ga", "1b", 0.5, 0.5, 0.5]], "relaxed_in": "r²SCAN", "starting_structure": "a calculated one from the Alexandria database"}, "values": {"mean_charges_e": {"La": 1.21, "Ga": -1.21}, "mean_basin_volumes_Å3": {"La": 24.8, "Ga": 28.9}}, "ground_state": {"method": "r²SCAN", "program": "our DFT code", "energy_above_hull_meV_per_atom": 67, "magnetic_order": "none"}, "notes_on_the_results": {"notes": ["The remaining notes are on the crystal's structure and ground state.", "The crystal lies 67 meV per atom above another structure of this formula, one from the Materials Project in space group Cmcm."]}, "run_times": {"this_property": ["Our DFT code, r²SCAN single point with Bader charges (2 atoms, 4,000 k-points): 6 s on 4 vCPUs (AMD EPYC)."]}}